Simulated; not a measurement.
{"material": "amorphous SiO₂/largely crystalline HfO₂ with an oxide layer of 50% Be and 50% Zr", "family": "dipole layers between amorphous silica and largely crystalline hafnia", "design": {"dopant": "Zr", "codopant": "Be", "share": 50}, "added_cations_1e14_per_cm2": {"Be": 3.63, "Zr": 3.63}, "method": "Learned potentials made this structure. NEP89 quenched the two films, and PET-MAD relaxed them, and then, with every mass set to 25 u, melted the middle of the stack at 5000 K, held it at 3200 K for 4.5 ps, cooled it to 1400 K in 9 ps and then to 100 K, and relaxed it. r²SCAN at 500 eV (PAW, Γ point, dipole correction) then relaxed it for up to 12 steps, towards 0.12 eV/Å. Atoms tagged 0 stayed where the potentials put them, and those tagged 2 moved as one body. The undoped stacks' and crystalline oxides' values were calculated beforehand in the DFT code, with the same PAW files. A threshold shift is the vacuum step of a blank, which is the same stack with a layer of HfO₂, less this stack's.", "check_against_measurements": "This method missed its check: for six elements, differences between mean shifts were 0.32 V off, where 0.25 was allowed and predicting no change gives 0.44. That supports a large change's direction, and not its size. The other quantities are unchecked. No measured shift was compared for Be. No measured shift was compared for Zr.", "limits": "There is no silicon channel, gate metal or fixed charge, and the layer was put at the interface by hand. The potentials have no explicit long-range electrostatics. PET-MAD's energies favour large dipoles more than r²SCAN's do, so it probably exaggerates differences between layers. The slab's free faces can set its gap. The melt's height is fixed by an assumed volume for each oxide, which the added thickness mostly repeats.", "note": "This is one small glass. Its step scatters from glass to glass by 0.6 to 1.2 V, depending on the layer, so only the mean of many is a prediction. A state's shares are as the DFT code divides it among the atoms, and another division would give other shares.", "zero_of_the_shifts": "The blank only adds HfO₂ to HfO₂, which should shift nothing, yet its vacuum step lies 0.26 ± 0.05 V from that of the stack with no layer, for an unknown cause. So the zero of these shifts is unsure by about that much, and those from the blank were mostly more negative than the measured ones.", "threshold_shift_of_all_cells_V": {"mean": 0.034, "standard_error": 0.067, "cells": 128, "mean_from_the_stack_with_no_layer": 0.299}, "r2SCAN": {"vacuum_step_hafnia_less_silica_eV": -0.774, "slab_gap_eV": 4.476, "highest_filled_state_shares": {"O": 0.94, "Si": 0.0, "Hf": 0.02, "Zr": 0.03, "Be": 0.01}, "lowest_empty_state_shares": {"O": 0.39, "Si": 0.0, "Hf": 0.61, "Zr": 0.0, "Be": 0.0}, "threshold_shift_V": -0.515, "largest_force_left_eV_per_angstrom": 0.115, "dopants": {"Be": {"effective_coordination_number": 3.63, "oxygen_bond_angstrom": 1.612, "share_of_its_oxygens_on_Si": 0.5, "share_of_its_oxygens_on_Hf": 0.58}, "Zr": {"effective_coordination_number": 5.73, "oxygen_bond_angstrom": 2.109, "share_of_its_oxygens_on_Si": 0.15, "share_of_its_oxygens_on_Hf": 0.9}}, "Si_O_Si_bridges": 40, "oxygens_on_one_Si": 15, "O_O_bonds": 0}, "structure_from_the_learned_potentials": {"cell_angstrom": [10.5, 10.5, 28.0], "elements": "O O O Si O Si Si Si Si O O O Si O O Si O O Si O Si O O Si O Si O Si O Si O O O O O Si O O Si O Si O O O O O O Si O O O O O O O Si O Si Si Si Si O Si O O O O O Si O O O O Hf O Hf Hf O O O O O O O O O Hf Hf O O O Hf O Hf O O O O Hf O Hf O O O Hf O Hf Hf O O O O Hf Hf Hf O Hf Hf O Hf O O O Hf Hf Hf O O O Hf O Hf O O O O O O O O Hf O O O O O O O O O Zr Zr O O O Be Be Be Zr Be Zr O O O", "tags": "10100111100101111100001100001000111111010101001000010001111010110101010022122122122221112121112222212211211121221221111211112212122111212111122211111111111111111111", "positions_angstrom": [[2.238, 5.307, 10.506], [8.64, 5.703, 7.369], [2.28, 9.808, 8.844], [5.654, 4.928, 6.559], [6.681, 10.021, 8.669], [6.024, 0.969, 8.929], [1.466, 2.44, 13.704], [3.589, 4.256, 11.133], [1.415, 4.733, 9.069], [6.353, 4.644, 8.006], [8.553, 8.902, 7.251], [0.688, 2.537, 12.233], [1.719, 0.686, 8.35], [6.804, 2.923, 17.276], [8.029, 7.698, 9.309], [2.184, 6.752, 11.509], [4.661, 0.628, 9.739], [3.388, 5.942, 14.604], [2.967, 1.622, 5.781], [2.766, 3.223, 5.47], [8.082, 9.222, 8.748], [2.188, 3.916, 7.839], [1.363, 6.565, 12.841], [1.237, 2.557, 10.717], [8.873, 7.211, 5.222], [7.969, 4.474, 8.216], [9.904, 9.843, 5.21], [2.728, 4.519, 6.424], [8.682, 6.92, 11.806], [0.227, 0.651, 5.751], [0.451, 7.987, 6.592], [4.494, 1.259, 5.288], [2.376, 8.078, 15.608], [8.775, 10.11, 9.959], [8.187, 5.044, 9.752], [2.829, 8.387, 9.184], [1.161, 1.299, 9.736], [6.41, 9.738, 11.207], [8.563, 2.838, 5.828], [5.643, 6.47, 13.57], [8.208, 5.837, 5.798], [7.048, 1.608, 10.023], [2.876, 1.287, 7.375], [2.852, 2.896, 10.704], [8.455, 3.114, 7.442], [5.592, 3.574, 5.694], [3.789, 6.845, 11.833], [9.53, 8.482, 6.038], [0.432, 0.506, 7.367], [6.58, 5.996, 5.751], [1.726, 0.815, 5.089], [1.844, 7.815, 10.353], [4.114, 5.325, 6.685], [0.811, 6.047, 8.378], [7.326, 1.817, 5.413], [7.682, 0.376, 10.965], [3.918, 10.027, 11.975], [2.445, 1.459, 17.869], [4.856, 9.823, 10.698], [1.43, 6.865, 7.126], [3.058, 0.08, 13.209], [1.761, 5.754, 5.975], [7.889, 6.543, 10.434], [0.447, 3.716, 9.84], [8.563, 4.352, 5.142], [4.74, 4.899, 10.275], [5.712, 1.647, 7.526], [4.338, 8.515, 9.809], [5.797, 2.002, 5.956], [8.134, 0.841, 12.391], [2.737, 7.598, 7.756], [9.898, 2.016, 5.447], [8.221, 2.944, 21.098], [9.694, 9.943, 22.482], [1.43, 2.528, 17.212], [9.696, 2.943, 22.482], [1.857, 8.193, 21.379], [7.075, 8.15, 19.33], [0.49, 4.691, 22.85], [2.97, 6.443, 21.095], [9.79, 8.234, 18.382], [5.691, 6.445, 20.901], [8.549, 1.194, 22.911], [3.298, 4.693, 22.909], [8.219, 6.446, 21.099], [9.552, 3.347, 16.959], [5.625, 2.741, 18.824], [5.54, 9.818, 15.37], [0.49, 8.194, 22.853], [7.78, 7.102, 14.855], [5.69, 9.943, 20.901], [6.155, 9.808, 18.513], [9.446, 4.767, 19.035], [3.232, 7.584, 17.377], [0.444, 2.942, 20.894], [5.738, 1.193, 22.858], [2.972, 2.943, 21.094], [8.55, 8.195, 22.911], [4.444, 2.942, 22.485], [6.612, 4.654, 19.165], [7.107, 1.194, 21.386], [3.297, 1.194, 22.908], [9.567, 6.143, 16.899], [10.496, 7.932, 14.965], [7.109, 4.694, 21.384], [6.702, 1.149, 19.292], [5.809, 6.638, 18.84], [0.393, 9.904, 18.592], [0.441, 9.942, 20.895], [4.406, 5.945, 17.536], [0.442, 6.444, 20.896], [8.55, 4.696, 22.91], [0.338, 6.366, 18.613], [7.105, 8.195, 21.388], [1.859, 4.692, 21.379], [10.111, 9.953, 16.447], [8.123, 4.714, 17.413], [9.747, 1.516, 16.228], [9.823, 1.136, 18.379], [4.441, 9.943, 22.485], [3.86, 2.158, 18.197], [4.934, 7.955, 15.953], [7.27, 4.571, 15.431], [1.405, 6.388, 14.946], [1.858, 1.194, 21.378], [9.695, 6.444, 22.482], [1.788, 8.1, 18.999], [5.739, 4.693, 22.855], [5.206, 0.291, 17.048], [4.442, 6.442, 22.485], [5.693, 2.942, 20.9], [7.23, 7.62, 13.055], [7.044, 9.438, 13.939], [4.627, 8.376, 18.658], [3.297, 8.193, 22.907], [1.589, 9.881, 13.2], [0.489, 1.194, 22.85], [2.069, 10.459, 17.214], [3.618, 10.136, 14.661], [1.717, 1.172, 19.323], [0.211, 3.142, 18.779], [2.969, 9.944, 21.095], [8.218, 9.944, 21.098], [5.737, 8.193, 22.86], [1.648, 6.211, 17.036], [0.664, 1.437, 14.75], [2.865, 1.698, 13.278], [4.742, 3.946, 15.185], [8.184, 1.479, 15.08], [7.004, 6.463, 17.233], [1.254, 9.64, 15.146], [6.354, 2.752, 15.319], [6.391, 6.786, 11.068], [1.502, 4.669, 19.271], [1.805, 3.88, 14.384], [7.421, 0.58, 13.762], [4.164, 6.067, 13.19], [3.397, 4.307, 14.334], [5.653, 6.002, 15.561], [4.998, 6.303, 10.841], [8.818, 8.006, 16.363], [7.279, 9.321, 16.868], [3.815, 4.449, 12.706], [5.905, 1.126, 14.232]]}, "structure_after_r2SCAN": {"cell_angstrom": [10.5, 10.5, 28.0], "elements": "O O O Si O Si Si Si Si O O O Si O O Si O O Si O Si O O Si O Si O Si O Si O O O O O Si O O Si O Si O O O O O O Si O O O O O O O Si O Si Si Si Si O Si O O O O O Si O O O O Hf O Hf Hf O O O O O O O O O Hf Hf O O O Hf O Hf O O O O Hf O Hf O O O Hf O Hf Hf O O O O Hf Hf Hf O Hf Hf O Hf O O O Hf Hf Hf O O O Hf O Hf O O O O O O O O Hf O O O O O O O O O Zr Zr O O O Be Be Be Zr Be Zr O O O", "tags": "10100111100101111100001100001000111111010101001000010001111010110101010022122122122221112121112222212211211121221221111211112212122111212111122211111111111111111111", "positions_angstrom": [[2.441, 5.219, 10.371], [8.64, 5.703, 7.369], [2.272, 9.809, 8.9], [5.654, 4.928, 6.559], [6.681, 10.021, 8.669], [6.052, 0.984, 8.935], [1.51, 2.11, 13.671], [3.69, 4.038, 11.013], [1.436, 4.729, 9.062], [6.353, 4.644, 8.006], [8.553, 8.902, 7.251], [0.756, 2.371, 12.215], [1.719, 0.686, 8.35], [6.933, 2.323, 17.057], [8.065, 7.686, 9.287], [2.388, 6.594, 11.461], [4.698, 0.636, 9.753], [3.585, 5.486, 14.54], [2.967, 1.622, 5.781], [2.766, 3.223, 5.47], [8.082, 9.222, 8.748], [2.188, 3.916, 7.839], [1.561, 6.235, 12.752], [1.233, 2.509, 10.688], [8.873, 7.211, 5.222], [7.969, 4.474, 8.216], [9.904, 9.843, 5.21], [2.728, 4.519, 6.424], [8.885, 6.773, 11.697], [0.227, 0.651, 5.751], [0.451, 7.987, 6.592], [4.494, 1.259, 5.288], [2.542, 7.52, 15.464], [8.82, 10.101, 9.915], [8.278, 4.975, 9.729], [2.886, 8.387, 9.174], [1.048, 1.301, 9.674], [6.462, 9.721, 11.147], [8.563, 2.838, 5.828], [5.831, 5.948, 13.428], [8.208, 5.837, 5.798], [7.105, 1.597, 10.021], [2.876, 1.287, 7.375], [2.857, 2.748, 10.581], [8.455, 3.114, 7.442], [5.592, 3.574, 5.694], [3.987, 6.607, 11.807], [9.53, 8.482, 6.038], [0.432, 0.506, 7.367], [6.58, 5.996, 5.751], [1.726, 0.815, 5.089], [2.016, 7.73, 10.391], [4.114, 5.325, 6.685], [0.811, 6.047, 8.378], [7.326, 1.817, 5.413], [7.726, 0.328, 10.938], [3.977, 9.816, 11.893], [2.656, 0.799, 17.701], [4.928, 9.769, 10.624], [1.43, 6.865, 7.126], [3.133, -0.248, 13.168], [1.761, 5.754, 5.975], [8.025, 6.487, 10.358], [0.48, 3.756, 9.905], [8.563, 4.352, 5.142], [4.929, 4.642, 10.259], [5.712, 1.647, 7.526], [4.427, 8.51, 9.683], [5.797, 2.002, 5.956], [8.208, 0.688, 12.384], [2.737, 7.598, 7.756], [9.898, 2.016, 5.447], [8.452, 2.233, 20.921], [9.926, 9.232, 22.306], [1.608, 1.854, 17.081], [9.928, 2.232, 22.306], [2.088, 7.482, 21.202], [7.284, 7.446, 19.161], [0.722, 3.98, 22.673], [3.202, 5.732, 20.918], [10.006, 7.572, 18.252], [5.922, 5.734, 20.724], [8.78, 0.483, 22.734], [3.529, 3.982, 22.732], [8.45, 5.735, 20.922], [9.706, 2.679, 16.848], [5.836, 2.044, 18.642], [5.661, 9.311, 15.261], [0.721, 7.483, 22.676], [7.917, 6.561, 14.784], [5.921, 9.232, 20.725], [6.363, 9.121, 18.392], [9.653, 4.128, 18.883], [3.447, 6.967, 17.192], [0.675, 2.231, 20.718], [5.97, 0.482, 22.681], [3.204, 2.232, 20.917], [8.781, 7.484, 22.734], [4.675, 2.231, 22.308], [6.826, 3.965, 18.989], [7.339, 0.483, 21.21], [3.528, 0.483, 22.731], [9.787, 5.49, 16.734], [10.651, 7.335, 14.875], [7.34, 3.983, 21.208], [6.939, 0.473, 19.106], [6.002, 5.953, 18.68], [0.617, 9.257, 18.462], [0.672, 9.231, 20.719], [4.637, 5.332, 17.306], [0.673, 5.733, 20.719], [8.782, 3.985, 22.733], [0.568, 5.703, 18.457], [7.337, 7.484, 21.211], [2.091, 3.981, 21.202], [10.295, 9.343, 16.341], [8.326, 4.087, 17.255], [9.838, 0.866, 16.118], [10.033, 0.48, 18.299], [4.672, 9.232, 22.309], [4.043, 1.556, 18.023], [5.13, 7.426, 15.782], [7.516, 4.012, 15.253], [1.56, 5.794, 14.828], [2.09, 0.483, 21.202], [9.926, 5.733, 22.305], [2.006, 7.431, 18.849], [5.97, 3.982, 22.678], [5.328, -0.379, 16.997], [4.673, 5.731, 22.308], [5.925, 2.231, 20.724], [7.414, 7.174, 13.021], [7.212, 8.981, 13.801], [4.832, 7.687, 18.511], [3.528, 7.482, 22.73], [1.691, 9.501, 13.122], [0.721, 0.483, 22.673], [2.272, 9.81, 17.024], [3.726, 9.688, 14.569], [1.982, 0.425, 19.155], [0.398, 2.489, 18.628], [3.2, 9.233, 20.918], [8.45, 9.233, 20.921], [5.969, 7.482, 22.683], [1.874, 5.599, 16.884], [0.68, 1.071, 14.623], [2.911, 1.364, 13.271], [4.926, 3.452, 14.97], [8.255, 0.848, 15.017], [7.223, 5.847, 17.096], [1.424, 9.048, 15.035], [6.519, 2.257, 15.104], [6.535, 6.64, 11.017], [1.723, 3.984, 19.09], [1.91, 3.549, 14.352], [7.531, 0.112, 13.676], [4.312, 5.689, 13.125], [3.572, 3.893, 14.214], [5.883, 5.466, 15.41], [5.189, 6.025, 10.861], [9.028, 7.399, 16.296], [7.485, 8.734, 16.738], [3.874, 4.136, 12.59], [5.978, 0.604, 14.114]]}, "run_times": ["melt and quench of 2 cells with the learned potential PET-MAD, 64 runs (164 atoms): 2,131 to 5,766 s each on 4 vCPUs (AMD EPYC, Intel Xeon).", "r²SCAN relaxation, 128 runs (164 atoms): 101 to 643 s each on 16 vCPUs (AMD EPYC, Intel Xeon).", "HSE06 single point, 4 runs (164 atoms): 531 to 794 s each on 16 vCPUs (AMD EPYC, Intel Xeon)."]}